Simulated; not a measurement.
{"formula": "ZrVSn", "space_group": "P4/nmm", "property": "altermagnetism and spin splitting", "method": {"name": "r²SCAN", "program": "dft", "known_error": "Its classing of a given order agreed with a second analysis for all 137 antiferromagnets in our tests, so it is as sure as the calculated order and structure."}, "notes": ["In the calculated order, spins are opposed in all of the V–V pairs at 2.78 Å and in none at 3.94 Å. The real crystal's pattern can be another.", "The values leave out spin–orbit coupling.", "The remaining notes are on the crystal's structure and ground state.", "r²SCAN's large moments on V made several metals' volumes over 5% too large in our tests."], "caution": "The crystal's structure or ground state is in some doubt; see the notes after the results.", "values": {"is_altermagnet": false, "largest_spin_moment_within_a_sphere_μB": 1.71}, "structure": {"origin_choice": 2, "cell": {"a": 3.936, "c": 7.749}, "sites": [["Zr", "2c", 0.25, 0.25, 0.3652], ["V", "2a", 0.75, 0.25, 0], ["Sn", "2c", 0.25, 0.25, 0.7473]], "relaxed_in": "r²SCAN", "starting_structure": "a calculated one from the Alexandria database"}, "ground_state": {"method": "r²SCAN", "program": "dft", "energy_above_hull_meV_per_atom": 64, "magnetic_order": "antiferromagnetic"}, "notes_on_the_results": {"notes": ["It isn't an altermagnet, since a translation takes one spin's atoms to the other's, which makes the two spins' bands the same at every k-point. None of the orders that were searched is one.", "The remaining notes are on the crystal's structure and ground state.", "Another structure of this formula, one built by analogy with a form of ZrVGe, in space group I4/mmm, lies 11 meV per atom below the crystal.", "Only some starts reach its moments, and DFT often gives such a metal moments that the real one lacks, so this one's may not be real."]}}